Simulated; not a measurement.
{"material": "I-43d Y₂C₃(100) on P-6m2 LiPd(10-10)", "family": "joints between two conductors", "design": {"substrate": "LiPd", "film": "Y2C3", "fit": 1}, "method": "One abrupt interface between two stoichiometric slabs in vacuum, at 0 K, with the film strained to the substrate. Indices are on the axes of each space group's standard setting. Each crystal was relaxed beforehand in r²SCAN+rVV10 in VASP. The learned potential PET-MAD ranked its faces and endings, and with D3 chose the arrangement, and but for magnetic metals and some other magnets set the film's thinning and inner displacements and each slab's far face, which DFT holds as they are. r²SCAN+rVV10 in our DFT code (PAW, 480 eV, dipole correction) relaxed up to 6 Å on each side of the interface, and the same atoms of each slab alone, for up to three pairs of endings. The values are those of the pair with the highest work of separation less the cost of its two cuts, which is the potential's less what the bare slabs gain in DFT. That pair's bare substrate is then looked up in a table, made once beforehand, of the slabs that this library's calculations relaxed for the same cut of that face. The lowest in the same cell and on the same k-mesh is taken, unless one on another mesh, or in a smaller cell that tiles this one, is clearly lower. Any with more paired anions is passed over. The table's slab is run as it stands, in this cell and on this k-mesh, and here it's 0.34 J/m² lower than the search's own. So the work of separation, the substrate's bare levels and the contact potential are that slab's. The bare film is the search's own, and may not be its lowest.", "check_against_measurements": {"summary": "The works were compared with published values for 30 pairs. The 6 pairs of solid elements, whose values rest on estimated surface energies, were 0.27 J/m² off (root mean square), but the 24 of a metal on a carbide, nitride or boride, mostly measured as liquid drops and then raised by 28% (the median by which the solid metals' calculated surface energies exceed their liquids' measured surface tensions), were 1.3 J/m² too high on average, and their differences hardly beat predicting none (1.15 against 1.26 J/m²). The work functions of 41 faces, nearly all of elements, were 0.31 eV off, and 0.11 eV too low on average. Works between other compounds, and the distance, are unchecked. About a fifth of the library was added after this comparison: most of its magnets, ordered alloys and semimetals, every crystal of over 24 atoms, and those with Pr, Nd or a noble gas.", "properties": {"work of separation": {"bar": "missed, with an error in a change of 1.18 J/m², against a bar of 0.45 and 1.44 for predicting no change", "least_change_taken_as_resolved": "1.45 J/m²"}, "contact potential": {"bar": "missed, with an error in a change of 0.41 eV, against a bar of 0.30 and 0.82 for predicting no change", "least_change_taken_as_resolved": "0.45 eV"}}}, "warnings": ["Nothing tests how far the two crystals would react in time, or whether this interface could be grown. Other faces, endings or oxygen contents can give very different values."], "caution": "Some of these results are doubtful; see the notes after them.", "substrate": {"formula": "LiPd", "space_group": "P-6m2", "lattice_lengths_A": [2.76, 2.76, 4.127], "face": "(10-10)", "cells_in_the_ending": 1, "outer_planes_before_relaxing": "Pd, Li at 0.8 Å, Pd at 2.4 Å", "on_the_relaxed_bare_face": "each element's outermost atom lies at a depth of 0.0 Å for Li and 1.0 Å for Pd", "bare_work_function_eV": 3.16}, "film": {"formula": "Y2C3", "space_group": "I-43d", "lattice_lengths_A": [8.221, 8.221, 8.221], "face": "(100)", "cells_in_the_ending": 1, "outer_planes_before_relaxing": "Y₂C, Y₂C at 1.3 Å, C₄ at 1.7 Å, Y₂C at 2.1 Å", "on_the_relaxed_bare_face": "each element's outermost atom lies at a depth of 0.0 Å for Y and 0.5 Å for C", "note": "The lattice lengths are the unstrained crystal's, and the bare levels the strained film's.", "bare_work_function_eV": 2.93}, "fit": "1 cell of Y₂C₃(100) on 6 of LiPd(10-10), with [001] along [0001], in 68.4 Å² and 120 atoms; the film is strained by +0.7% and +0.4% in the plane and −0.1% along its normal", "values": {"work_of_separation_J_per_m2": 2.08, "shortest_distance_across_A": 2.15, "contact_potential_eV": -0.24}, "standard_errors": {}, "definitions": {"work_of_separation_J_per_m2": "The energy to part the interface into two relaxed slabs, with the film still strained.", "shortest_distance_across_A": "The shortest distance between an atom of the substrate and one of the film.", "contact_potential_eV": "The film's work function less the substrate's, on the bare faces that join."}, "search": ["the learned potential PET-MAD, with D3's dispersion, relaxed 30 placings of 3 pairs of endings, and has a work of separation of 2.59 J/m² for this one, against its own bare slabs", "LiPd ends, before relaxing and in one cell of its face, in Pd, Li at 0.8 Å, Pd at 2.4 Å", "Y₂C₃ ends, before relaxing and in one cell of its face, in Y₂C, Y₂C at 1.3 Å, C₄ at 1.7 Å, Y₂C at 2.1 Å"], "other_endings": ["with Y₂C₃ ending in C₂, Y₂C at 0.4 Å, Y₂C at 1.7 Å, C₄ at 2.1 Å, the search's own cells rank 0.13 J/m² behind in the same DFT, and that pair was taken no further", "with Y₂C₃ ending in C₄, Y₂C at 0.4 Å, Y₂C at 1.7 Å, C₄ at 2.1 Å, the search's own cells rank 0.37 J/m² behind in the same DFT, and that pair was taken no further"], "bonding": "shortest distance across 2.15 Å (C–Pd, the film's atom first); contacts within 1.17 times their covalent radii and 0.7 Å of both atoms' shortest: C–Pd 2.9 per nm² at 2.15–2.20 Å, C–Li 4.4 per nm² at 2.19–2.27 Å, Y–Pd 11.7 per nm² at 2.69–3.56 Å, Y–Li 2.9 per nm² at 2.86–2.87 Å", "structure": {"cell_A": [[0.0, 8.255, 0.0], [-8.281, 0.0, 0.0], [0.0, 0.0, 38.4]], "symbols": "Li Pd Li Pd Li Pd Li Pd Li Pd Li Pd Li Pd Li Pd Li Pd Li Pd Li Pd Li Pd Li Pd Li Pd Li Pd Li Pd Li Pd Li Pd Li Pd Li Pd Li Pd Li Pd Li Pd Li Pd Li Pd Li Pd Li Pd Li Pd Li Pd Li Pd C C C C C Y Y Y Y C C C C C C Y Y Y Y C C C C C C Y Y Y Y C C C C C C Y Y Y Y C C C C C C Y Y Y Y C C C C C C Y Y Y Y C", "substrate_atoms": 60, "positions_from_the_learned_potential_A": [[-2.77, 8.25, 7.26], [-4.15, 2.06, 8.22], [-4.14, 8.25, 9.74], [-2.76, 2.06, 10.58], [-2.76, 0.0, 12.15], [-4.14, 2.04, 12.96], [-4.14, 0.03, 16.02], [-2.79, 2.09, 15.3], [-5.67, 0.07, 18.6], [-4.08, 2.21, 17.85], [-2.77, 4.12, 7.26], [-4.15, 6.19, 8.22], [-4.14, 4.13, 9.74], [-2.76, 6.19, 10.58], [-2.76, 4.13, 12.15], [-4.14, 6.23, 12.97], [-4.12, 4.14, 14.36], [-2.77, 6.19, 15.31], [-5.33, 4.13, 16.61], [-4.15, 6.15, 17.75], [-0.01, 8.25, 7.26], [-1.39, 2.06, 8.22], [-1.38, 8.25, 9.74], [-0.0, 2.06, 10.58], [-0.0, 0.0, 12.15], [-1.38, 2.07, 12.94], [-1.51, 8.25, 14.62], [-0.03, 2.05, 15.28], [-2.58, 8.18, 18.62], [-1.42, 2.09, 17.67], [-0.01, 4.12, 7.26], [-1.39, 6.19, 8.22], [-1.38, 4.13, 9.74], [-0.0, 6.19, 10.58], [-0.0, 4.13, 12.15], [-1.38, 6.19, 12.94], [-1.34, 4.13, 14.46], [-8.24, 6.18, 15.25], [-2.73, 4.11, 16.58], [-1.31, 6.09, 17.57], [-5.53, 8.25, 7.26], [-6.91, 2.06, 8.22], [-6.9, 8.25, 9.74], [-5.52, 2.06, 10.58], [-5.52, 0.0, 12.15], [-6.9, 2.07, 12.94], [-6.77, 0.01, 14.63], [-5.5, 2.09, 15.3], [-0.03, 8.21, 16.97], [-6.9, 1.96, 17.56], [-5.53, 4.12, 7.26], [-6.91, 6.19, 8.22], [-6.9, 4.13, 9.74], [-5.52, 6.19, 10.58], [-5.52, 4.13, 12.15], [-6.89, 6.19, 12.93], [-6.9, 4.11, 14.5], [-5.52, 6.19, 15.33], [-8.23, 4.04, 16.9], [-6.85, 6.02, 17.76], [-6.77, 6.38, 30.79], [-1.65, 2.34, 30.79], [-7.93, 6.02, 31.14], [-0.49, 2.7, 31.13], [-4.21, 4.36, 30.77], [-6.7, 3.88, 30.59], [-1.72, 4.84, 30.59], [-4.75, 6.87, 29.42], [-3.67, 1.88, 29.41], [-4.2, 4.37, 29.47], [-6.25, 1.96, 28.84], [-2.18, 6.77, 28.85], [-5.94, 0.74, 29.19], [-2.48, 8.0, 29.19], [-0.06, 4.36, 28.66], [-0.48, 1.93, 28.55], [-7.94, 6.8, 28.55], [-2.58, 4.79, 27.35], [-5.85, 3.93, 27.35], [-0.08, 4.36, 27.32], [-2.49, 2.27, 27.18], [-5.95, 6.45, 27.21], [-3.81, 2.43, 26.97], [-4.63, 6.38, 26.97], [-0.07, 0.23, 26.63], [-2.57, 8.07, 26.56], [-5.86, 0.65, 26.56], [-0.49, 2.71, 25.33], [-7.94, 6.01, 25.33], [-0.08, 0.24, 25.29], [-2.15, 6.07, 24.92], [-6.29, 2.66, 24.92], [-2.15, 4.73, 24.92], [-6.29, 4.0, 24.92], [-4.2, 0.24, 24.56], [-4.59, 6.01, 24.49], [-3.86, 2.72, 24.52], [-6.68, 0.67, 23.33], [-1.76, 8.13, 23.33], [-4.21, 0.32, 23.21], [-6.66, 6.48, 22.69], [-1.81, 2.32, 22.52], [-7.97, 6.2, 22.87], [-0.53, 2.43, 22.87], [-4.24, 4.46, 22.51], [-6.71, 3.93, 22.5], [-1.73, 4.85, 22.5], [-4.65, 6.78, 21.29], [-3.84, 1.84, 21.28], [-4.32, 4.32, 21.16], [-6.35, 1.94, 21.14], [-2.16, 6.84, 21.09], [-6.44, 0.71, 20.65], [-1.95, 8.09, 20.72], [-0.13, 4.4, 20.13], [-0.48, 1.89, 20.36], [-7.97, 6.94, 20.51], [-2.61, 4.54, 19.36], [-5.97, 3.8, 19.35], [-0.03, 5.06, 18.98]], "relaxed_positions_A": [[-2.77, 8.25, 7.26], [-4.15, 2.06, 8.22], [-4.14, 8.25, 9.74], [-2.76, 2.06, 10.58], [-2.76, 0.0, 12.15], [-4.14, 2.06, 12.95], [-4.15, 0.04, 16.18], [-2.78, 2.08, 15.29], [-5.7, 0.08, 18.77], [-4.09, 2.2, 17.9], [-2.77, 4.12, 7.26], [-4.15, 6.19, 8.22], [-4.14, 4.13, 9.74], [-2.76, 6.19, 10.58], [-2.76, 4.13, 12.15], [-4.13, 6.21, 12.98], [-4.13, 4.16, 14.42], [-2.78, 6.19, 15.37], [-5.4, 4.12, 16.69], [-4.17, 6.18, 17.75], [-0.01, 8.25, 7.26], [-1.39, 2.06, 8.22], [-1.38, 8.25, 9.74], [-0.0, 2.06, 10.58], [0.0, 0.0, 12.15], [-1.38, 2.06, 12.95], [-1.5, 8.24, 14.68], [-0.04, 2.03, 15.31], [-2.6, 8.12, 18.78], [-1.43, 2.02, 17.71], [-0.01, 4.12, 7.26], [-1.39, 6.19, 8.22], [-1.38, 4.13, 9.74], [-0.0, 6.19, 10.58], [0.0, 4.13, 12.15], [-1.39, 6.2, 12.97], [-1.35, 4.14, 14.54], [-8.24, 6.18, 15.28], [-2.78, 4.07, 16.66], [-1.3, 6.03, 17.6], [-5.53, 8.25, 7.26], [-6.91, 2.06, 8.22], [-6.9, 8.25, 9.74], [-5.52, 2.06, 10.58], [-5.52, 0.0, 12.15], [-6.9, 2.06, 12.96], [-6.77, 0.02, 14.69], [-5.46, 2.11, 15.3], [-0.03, 8.16, 17.1], [-6.87, 1.93, 17.54], [-5.53, 4.12, 7.26], [-6.91, 6.19, 8.22], [-6.9, 4.13, 9.74], [-5.52, 6.19, 10.58], [-5.52, 4.13, 12.15], [-6.89, 6.2, 12.95], [-6.9, 4.11, 14.55], [-5.53, 6.17, 15.35], [-8.25, 3.99, 17.03], [-6.84, 5.99, 17.92], [-6.84, 6.35, 30.92], [-1.72, 2.3, 30.91], [-7.99, 5.98, 31.26], [-0.55, 2.66, 31.25], [-4.28, 4.32, 30.9], [-6.77, 3.85, 30.71], [-1.78, 4.8, 30.71], [-4.82, 6.83, 29.55], [-3.73, 1.84, 29.54], [-4.26, 4.34, 29.6], [-6.31, 1.93, 28.97], [-2.25, 6.73, 28.98], [-6.0, 0.7, 29.31], [-2.54, 7.96, 29.32], [-0.12, 4.33, 28.79], [-0.55, 1.89, 28.67], [-8.01, 6.76, 28.68], [-2.64, 4.76, 27.48], [-5.92, 3.9, 27.48], [-0.14, 4.33, 27.45], [-2.55, 2.23, 27.31], [-6.02, 6.42, 27.33], [-3.88, 2.39, 27.1], [-4.69, 6.34, 27.09], [-0.13, 0.2, 26.75], [-2.64, 8.03, 26.68], [-5.93, 0.61, 26.69], [-0.56, 2.68, 25.46], [-8.0, 5.98, 25.46], [-0.14, 0.2, 25.41], [-2.21, 6.03, 25.05], [-6.35, 2.63, 25.05], [-2.21, 4.7, 25.05], [-6.35, 3.96, 25.05], [-4.26, 0.21, 24.69], [-4.68, 6.0, 24.65], [-3.88, 2.67, 24.66], [-6.73, 0.59, 23.43], [-1.83, 8.08, 23.45], [-4.28, 0.21, 23.33], [-6.72, 6.42, 22.86], [-1.85, 2.26, 22.79], [-8.04, 6.19, 23.01], [-0.54, 2.39, 23.0], [-4.3, 4.32, 22.63], [-6.76, 3.89, 22.63], [-1.8, 4.77, 22.62], [-4.68, 6.74, 21.46], [-3.9, 1.84, 21.44], [-4.32, 4.29, 21.27], [-6.37, 1.92, 21.21], [-2.22, 6.77, 21.19], [-6.56, 0.67, 20.79], [-1.94, 8.03, 20.86], [-0.2, 4.37, 20.26], [-0.56, 1.85, 20.51], [-7.97, 6.88, 20.63], [-2.65, 4.62, 19.46], [-6.03, 3.71, 19.46], [-0.06, 4.96, 19.07]], "largest_force_eV_per_A": 0.039}, "notes_on_the_results": {"warnings": ["The joined cell has rearranged, moving an atom of Li in LiPd by 1.9 Å, and another search could end elsewhere.", "Alone, the slab of LiPd has rearranged, moving an atom of Li by 2.3 Å. Its bare levels are that slab's, and the work is measured against it.", "The method joins the film to the table's slab again only where under 0.5 J/m² of work is left, so this joined cell is the search's own, and may not be the lowest. A lower one would have a higher work, and could have another line-up and dipole.", "The comparison with measurements had each search's own bare slabs and joined cell, so it doesn't test a work that is found this way."]}, "run_times": ["structure search with the learned potential PET-MAD and D3 (120 atoms): 393 s on 16 vCPUs (AMD EPYC).", "r²SCAN+rVV10 relaxation of a slab in our DFT code, 9 runs (60 to 120 atoms): 39 to 563 s each on 16 vCPUs (AMD EPYC).", "r²SCAN+rVV10 single point of a slab in our DFT code, 7 runs (60 to 120 atoms): 28 to 151 s each on 16 vCPUs (AMD EPYC).", "r²SCAN+rVV10 single point of the table's slab in our DFT code (60 atoms): 75 s on 16 vCPUs (Intel Xeon)."]}